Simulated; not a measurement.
{"formula": "Na3Mn2SbO6", "space_group": "C2/m", "property": "magnetic ordering temperature, exchange couplings and magnons", "method": {"name": "r²SCAN+U (U = 1.7 eV on Mn) fit to collinear orders' energies, with a classical Monte Carlo", "program": "The DFT code and UppASD 6.0.2", "known_error": "On oxides and fluorides with a U it was mostly too low, and came within a quarter of the measured ordering temperature for 7 of 9 in our first test but only 1 of 11 in a second, where it gave 0.1 to 2 times the measured one, and it was far too high for a ferromagnetic iodide."}, "notes": ["The couplings are from the energies of collinear orders, with the relaxed crystal held. 16 runs were made, in cells of up to 24 atoms. The k-meshes have 32 to 64 points.", "The Curie–Weiss temperature is much rougher than an ordering temperature, and can have the wrong sign where couplings compete.", "A coupling's neighbours are the number of such pairs that an atom of its first site has, on average.", "With the same couplings, quantum spins S would have mean-field and Curie–Weiss temperatures (S + 1)/S times as large as these classical ones.", "With a U the couplings and magnons may still be too strong. Classical spins order too low, which can hide that in the temperature.", "The values leave out spin–orbit coupling.", "The remaining notes are on the crystal's structure and ground state.", "In our tests on oxides of divalent Mn or Ni, the gap in r²SCAN with a U was mostly too narrow, by up to 1.8 eV.", "r²SCAN+U can choose the wrong magnetic order, or give one to a crystal that really has none."], "caution": "Some of these results are doubtful; see the notes after them.", "structure": {"cell": {"a": 5.502, "b": 9.498, "c": 5.689, "beta": 109.13}, "sites": [["Na", "2a", 0, 0, 0], ["Na", "4g", 0, 0.3285, 0], ["Mn", "4h", 0, 0.1663, 0.5], ["Sb", "2d", 0, 0.5, 0.5], ["O", "4i", 0.2651, 0, 0.7063], ["O", "8j", 0.2224, 0.3471, 0.7102]], "relaxed_in": "r²SCAN+U (U = 1.7 eV on Mn)", "starting_structure": "a measured one from the Crystallography Open Database"}, "values": {"neel_temperature_K": 29, "mean_field_temperature_K": 72, "curie_weiss_temperature_K": -74, "model_keeps_the_order": true, "magnon_bandwidth_meV": 7.4, "fastest_magnon_speed_km_per_s": 3.4, "mean_spins_with_what_they_induce_μB": {"Mn": 5.0}, "chief_couplings": [{"pair": "Mn–Mn", "distance_Å": 3.16, "neighbours": 1, "spins": "opposed", "J_meV": -5.44}, {"pair": "Mn–Mn", "distance_Å": 3.18, "neighbours": 2, "spins": "opposed", "J_meV": -5.38}, {"pair": "Mn–Mn", "distance_Å": 5.49, "neighbours": 4, "spins": "parallel", "J_meV": -0.08}, {"pair": "Mn–Mn", "distance_Å": 6.34, "neighbours": 1, "spins": "opposed", "J_meV": -2.74}]}, "ground_state": {"method": "r²SCAN+U", "program": "dft", "energy_above_hull_meV_per_atom": 0, "magnetic_order": "antiferromagnetic"}, "notes_on_the_results": {"notes": ["They are fitted to E = −Σ J e·e over pairs of unit vectors, so a positive J favours parallel spins. There are 7 couplings, out to 6.3 Å, which take in those of longer bonds. Of the couplings, 3 are too small to tell from none, and taken as none. The fit misses the energies by 0.08 meV per spin, where those energies span 19 meV per spin.", "All of one atom's couplings add up to: Mn +18.6 meV. In such a sum each counts as positive where it favours this order. In the model, parallel spins lie 19 meV per spin above this order, with the structure held.", "In the model this order is stable against every small turn, so no spiral, canting or other order lies lower.", "In one direction its order has next to no stiffness, since its layers or chains are hardly coupled or since couplings cancel, and a lone layer or chain of such spins never quite orders. So the Monte Carlo's figure is only an estimate: the temperature at which the order spreads across the finite sample that was simulated, or across one of its layers. Whether and where the real crystal orders would depend on its anisotropy and on quantum fluctuations, which are left out.", "The magnons are from linear spin-wave theory without anisotropy. The long waves' speed in the slowest direction couldn't be settled."]}, "run_times": {"this_property": ["r²SCAN+U single point, 11 runs (spin-polarised): from 12 s (12 atoms, 64 k-points) to 24 s (24 atoms, 32 k-points) on 4 vCPUs (AMD EPYC), summing to 3.5 min.", "r²SCAN+U single point, 5 runs (24 atoms, 32 k-points, spin-polarised): 9 to 12 s each on 16 vCPUs (AMD EPYC), summing to 53 s.", "UppASD, classical Heisenberg Monte Carlo temperature scan with the model's ground state and spin waves (2 spins and 8 couplings per cell, supercells of some thousands of spins): 18 s on 16 vCPUs (Intel Xeon).", "Together these used 33 vCPU-minutes."]}}